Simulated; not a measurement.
{"formula": "Sr2Cu3Ge", "space_group": "Fmmm", "property": "relaxed structure and formation energy", "method": {"name": "r²SCAN", "program": "dft", "known_error": "On alloys and other crystals with few anions or none in our tests, it missed measured formation enthalpies by 0.05 eV per atom and volumes by 1.5% on average. Its competing phases and elements may have used any of our builds. Put on one zero, their energies agreed within 0.13 meV per atom in nine of ten, but about one magnetic run in fifty ended in another state."}, "notes": ["A learned potential took the relaxation's first steps, and DFT finished it. No distortion of lower symmetry was looked for, except any that an order of spins or orbitals brings, so the crystal may be unstable against one.", "The hull is built from a list of measured and predicted phases of these elements, in the same method. Most of those were relaxed by a learned potential and then loosely by DFT, which in a few left the potential's cell as it was.", "In our tests the cohesive energies of 22 transition metals missed by 0.4 eV per atom on average, and a compound carries its elements' errors in proportion.", "The states at the Fermi level are averaged over about 0.1 eV.", "A label such as Sr1 counts that element's sites, in the structure's order.", "The formation energy is relative to fcc Sr (ferromagnetic in r²SCAN, unlike the real metal; the moments lower that metal by about 8 meV per Sr atom), fcc Cu and diamond Ge."], "values": {"formation_energy_eV_per_atom": -0.219, "energy_above_hull_meV_per_atom": 105, "cohesive_energy_eV_per_atom": 3.41, "band_gap_eV": 0.0, "states_at_fermi_level_per_eV_per_atom": 0.44, "unenhanced_sommerfeld_coefficient_mJ_per_K2_per_mol_of_atoms": 1.05, "density_g_per_cm3": 5.36, "volume_Å3_per_atom": 22.66, "magnetic_order": "none", "dimensions_of_bonding": 3, "is_polar": false, "nearest_neighbours_Å": {"Cu–Ge": 2.42, "Sr–Cu": 3.24}, "neighbours": {"Sr1": "8 Cu (4 at 3.26 and 4 at 3.28 Å) and 4 Ge at 3.28 Å", "Sr2": "10 Cu (4 at 3.24, 2 at 3.25 and 4 at 3.31 Å) and 2 Ge at 3.32 Å", "Cu1": "1 Ge at 2.47 Å, 2 Cu at 2.49 Å and 6 Sr (2 at 3.25 and 4 at 3.26 Å)", "Cu2": "1 Ge at 2.42 Å, 2 Cu at 2.48 and 2.49 Å and 6 Sr (2 at 3.24, 2 at 3.28 and 2 at 3.31 Å)", "Ge": "3 Cu (2 at 2.42 and 1 at 2.47 Å) and 6 Sr (4 at 3.28 and 2 at 3.32 Å)"}, "lowest_mixture_of_other_formulas": [{"formula": "Sr2Ge", "space_group": "Pnma", "share_of_atoms": 0.5, "formation_energy_eV_per_atom": -0.649, "structure_is_from": "the Materials Project"}, {"formula": "Cu", "share_of_atoms": 0.5}], "energy_above_that_mixture_meV_per_atom": 105}, "structure": {"cell": {"a": 8.497, "b": 8.635, "c": 14.826}, "sites": [["Sr", "8f", 0.25, 0.25, 0.25], ["Sr", "8h", 0, 0.2407, 0], ["Cu", "8i", 0, 0, 0.1682], ["Cu", "16n", 0.2464, 0, 0.4164], ["Ge", "8i", 0, 0, 0.3348]], "relaxed_in": "r²SCAN", "before_relaxation": {"source": "a calculated one from the Alexandria database", "space_group": "Fmmm", "cell": {"a": 8.616, "b": 8.643, "c": 14.97}, "sites": [["Sr", "8f", 0.25, 0.25, 0.25], ["Sr", "8h", 0, 0.2408, 0], ["Cu", "8i", 0, 0, 0.1683], ["Cu", "16n", 0.2465, 0, 0.4161], ["Ge", "8i", 0, 0, 0.3349]]}}, "notes_on_the_results": {"notes": ["Another structure of this formula, one built by analogy with a form of Mg₂Cu₃Ge, in space group P6_3/mmc, lies 79 meV per atom above the crystal.", "No lower state came from starting with parallel spins."]}, "run_times": {"relaxation_and_ground_state": ["The learned potential PET-MAD, first guess at the structure, which DFT may not use (12 atoms): 12 s on 4 vCPUs (AMD EPYC).", "r²SCAN single point, 4 runs (12 atoms): from 10 s (32 k-points, spin-polarised) to 18 s (128 k-points, spin-polarised, light settings) on 4 vCPUs (AMD EPYC), summing to 51 s.", "r²SCAN single point (12 atoms, 360 k-points): 11 s on 16 vCPUs (AMD EPYC).", "r²SCAN relaxation (12 atoms, 147 k-points, 5 steps): 9 s on 16 vCPUs (AMD EPYC).", "r²SCAN single point with band energies (12 atoms, 192 k-points, bands at 160 k-points): 19 s on 16 vCPUs (AMD EPYC).", "Together these used 15 vCPU-minutes."]}}